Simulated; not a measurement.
{"formula": "Ni2PdTe6", "space_group": "P-31m", "property": "orbital make-up of the electronic states", "method": {"name": "r²SCAN+rVV10, with Löwdin's projections of the states", "program": "our DFT code", "known_error": "In our tests on 61 crystals, our DFT code and VASP agreed within 0.05 eV on a centre and 1 point on a share nine times in ten, but another choice of orbitals often changes a share by 10 to 60% of itself, and typically moves a centre by 0.1 eV, or by 0.3 for an early metal's d and 0.7 for a metal's p."}, "notes": ["Our DFT code projects the states on free atoms' orbitals, made orthogonal by Löwdin's method, and our own script averages over energy, so counts and shares are approximate.", "A shell's centre is the mean energy of the middle 80% of its filled states, over all its element's atoms, and its marks are the means around their 10% and 90% points. Its count includes its share of the bonds, so a formally empty shell has one too.", "Energies are from the Fermi level, and states are counted down to −12 eV, or −17 for Te 5s and Te 5p. A shell may have gaps between its marks, so its centre is a mean and needn't be a level. Weight in a distant band can pull a mark far out, and the centre too.", "Densities of states are of both spins, and are converged to about 5%, except beside narrow peaks and in dips. Those at the Fermi level are averaged over about 0.1 eV, so beside a steep edge they take in its tail.", "The rest of the states lies in shells that aren't named, such as most elements' outer s, or in no orbital, as between the atoms. Most metals' empty p shells aren't projected on, so their neighbours' counts and shares take in part of that weight.", "These states are calculated without spin–orbit coupling, which would split Te 5p."], "values": {"filled_shells": {"Ni 3d": {"electrons_per_atom": 8.8, "centre_eV": -2.52, "lower_mark_eV": -4.0, "upper_mark_eV": -1.5}, "Pd 4d": {"electrons_per_atom": 9.1, "centre_eV": -3.87, "lower_mark_eV": -5.5, "upper_mark_eV": -2.3}, "Te 5s": {"electrons_per_atom": 1.9, "centre_eV": -11.77, "lower_mark_eV": -13.2, "upper_mark_eV": -7.2}, "Te 5p": {"electrons_per_atom": 4.2, "centre_eV": -3.59, "lower_mark_eV": -6.1, "upper_mark_eV": -0.9}}, "states_at_the_fermi_level_per_eV_per_atom": 0.46, "mean_states_per_eV_per_atom_in_ranges_from_the_fermi_level": {"−1.5 to 0 eV": 0.51, "−0.3 to 0 eV": 0.44, "0 to 0.3 eV": 0.5, "0 to 1.5 eV": 0.6}, "shares_at_the_fermi_level_percent": {"Te 5p": 60, "Ni 3d": 25, "Pd 4d": 7, "Te 5s": 4, "the rest": 5}, "states_at_the_fermi_level_per_eV_per_atom_of_its_element": {"Ni 3d": 0.51, "Pd 4d": 0.28, "Te 5s": 0.028, "Te 5p": 0.42}}, "structure": {"cell": {"a": 6.795, "c": 5.241}, "sites": [["Ni", "2c", "1/3", "2/3", 0], ["Pd", "1a", 0, 0, 0], ["Te", "6k", 0.3462, 0, 0.2519]], "relaxed_in": "r²SCAN+rVV10", "starting_structure": "a calculated one from the Alexandria database"}, "ground_state": {"method": "r²SCAN+rVV10", "program": "our DFT code", "energy_above_hull_meV_per_atom": 4, "magnetic_order": "none"}, "notes_on_the_results": {"notes": ["Within 1.5 eV of the Fermi level the density of states, per eV and atom and averaged over about 0.1 eV, is highest (0.84) at −1.45 eV. Within 1.5 eV of the Fermi level it is lowest (0.39) at −0.35 eV."]}, "run_times": {"this_property": ["Our DFT code, r²SCAN+rVV10 single point with density of states (9 atoms, 252 k-points, 1,573-point k-mesh for the density of states): 22 s on 16 vCPUs (AMD EPYC)."]}}